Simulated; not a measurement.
{"formula": "SrSnO3", "space_group": "Imma", "property": "shifts of the vibrations at Γ with pressure", "method": {"name": "harmonic modes at Γ, from force constants by perturbation theory in r²SCAN, in cells with 2% less and more volume, with the shape and atoms relaxed", "program": "The DFT code, with our own scripts for the modes and their slopes", "known_error": "In our tests on 14 insulators without moments, half of 62 measured slopes, all under 10 cm⁻¹ per GPa, were met within 0.4, and nine in ten within 1.1."}, "notes": ["A Grüneisen parameter is −d ln ν/d ln V, and a slope is that times the frequency over the bulk modulus, both at zero pressure and 0 K.", "In our tests, two codes' Grüneisen parameters differed by up to 0.15 for lines above 170 cm⁻¹, and mostly by up to 0.4 for those from 90 to 150, and none under 90 was compared. For a line near 90 cm⁻¹ that pressure softens fast, they were −5.9 and −4.4.", "Polar modes are taken at their transverse frequencies.", "Wavevectors q are in the reciprocal axes of the conventional cell.", "The values leave out spin–orbit coupling.", "The remaining notes are on the crystal's structure and ground state.", "The gap in r²SCAN is typically 20 to 30% too narrow, by our tests."], "caution": "Some of these results are doubtful; see the notes after them.", "values": {"highest_mode_slope_cm-1_per_GPa": 7.5, "highest_mode_gruneisen_parameter": 1.59, "least_gruneisen_parameter_of_modes_from_50_cm-1": 0.65, "modes": [{"frequency_cm-1": 73, "symmetry": "B1g", "allowed_in": "Raman", "gruneisen_parameter": 3.4, "slope_cm-1_per_GPa": 1.6, "kinetic_energy_and_motion": "O 100%"}, {"frequency_cm-1": 152, "symmetry": "Ag", "allowed_in": "Raman", "gruneisen_parameter": 2.2, "slope_cm-1_per_GPa": 2.0, "kinetic_energy_and_motion": "Sr 94%"}, {"frequency_cm-1": 237, "symmetry": "Ag", "allowed_in": "Raman", "gruneisen_parameter": 1.73, "slope_cm-1_per_GPa": 2.5, "kinetic_energy_and_motion": "O 94%"}, {"frequency_cm-1": 248, "symmetry": "Au", "allowed_in": "neither Raman nor infrared", "gruneisen_parameter": 0.65, "slope_cm-1_per_GPa": 1.0, "kinetic_energy_and_motion": "O 75%, Sn 25%"}, {"frequency_cm-1": 365, "symmetry": "B2g", "allowed_in": "Raman", "gruneisen_parameter": 0.76, "slope_cm-1_per_GPa": 1.7, "kinetic_energy_and_motion": "O 99%"}, {"frequency_cm-1": 376, "symmetry": "B3g", "allowed_in": "Raman", "gruneisen_parameter": 0.88, "slope_cm-1_per_GPa": 2.0, "kinetic_energy_and_motion": "O 100%"}, {"frequency_cm-1": 411, "symmetry": "Ag", "allowed_in": "Raman", "gruneisen_parameter": 1.13, "slope_cm-1_per_GPa": 2.9, "kinetic_energy_and_motion": "O 100%"}, {"frequency_cm-1": 512, "symmetry": "B3g", "allowed_in": "Raman", "gruneisen_parameter": 2.87, "slope_cm-1_per_GPa": 9.0, "kinetic_energy_and_motion": "O 100%; stretches Sn–O"}, {"frequency_cm-1": 513, "symmetry": "B1g", "allowed_in": "Raman", "gruneisen_parameter": 2.76, "slope_cm-1_per_GPa": 8.7, "kinetic_energy_and_motion": "O 100%; stretches Sn–O"}, {"frequency_cm-1": 764, "symmetry": "B3g", "allowed_in": "Raman", "gruneisen_parameter": 1.59, "slope_cm-1_per_GPa": 7.5, "kinetic_energy_and_motion": "O 100%; stretches Sn–O"}], "other_modes_as_cm-1_and_gruneisen_parameter": [[81, 1.3], [116, 3.3], [139, 2.3], [143, 1.8], [144, 2.4], [166, 2.1], [209, 0.67], [248, 0.9], [256, 0.8], [259, 1.23], [283, 1.17], [285, 1.46], [301, 1.35], [344, 1.82], [635, 2.02], [641, 2.15], [661, 1.97]], "bulk_modulus_GPa": 162, "percent_change_of_axes_for_1_percent_of_volume": {"a": 0.36, "b": 0.37, "c": 0.27}}, "structure": {"cell": {"a": 5.717, "b": 8.05, "c": 5.763}, "sites": [["Sr", "4e", 0, 0.25, 0.4927], ["Sn", "4a", 0, 0, 0], ["O", "4e", 0, 0.25, 0.9267], ["O", "8g", 0.25, 0.0402, 0.25]], "relaxed_in": "r²SCAN", "starting_structure": "a calculated one from the Materials Project"}, "ground_state": {"method": "r²SCAN", "program": "dft", "energy_above_hull_meV_per_atom": 0, "magnetic_order": "none"}, "notes_on_the_results": {"notes": ["Its harmonic spectrum, by frozen waves, has a mode of 69i cm⁻¹ at the zone-boundary point q = (0, 0, 1), so the crystal may distort at 0 K, and all of this is for the undistorted structure."]}, "run_times": {"this_property": ["r²SCAN relaxation in a fixed cell, 6 runs (10 atoms, 300 k-points): from 4 s (1 step) to 26 s (5 steps) on 16 vCPUs (AMD EPYC), summing to 89 s.", "r²SCAN DFPT Γ-point phonons with their ground state, 3 runs (10 atoms, 5×5×5 k-mesh): 80 s to 2.7 min each on 16 vCPUs (AMD EPYC), summing to 5.7 min.", "Together these used 1.9 vCPU-hours."]}}